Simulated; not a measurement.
{"formula": "In2HfF6", "space_group": "P-3m1", "property": "large polarons", "method": {"name": "r²SCAN+rVV10, by Fröhlich's model and Feynman's solution of it, from the band masses, the Born charges and the vibrations at Γ, with the response to a field in r²SCAN", "program": "dft", "known_error": "In our tests on six simple semiconductors and halides, the electrons' coupling lay within 20% of the value that follows from measurements in five (listed by Devreese, arXiv:cond-mat/0004497) and was half of it in CuCl (whose measured phonon we took from memory), and holes, edges of d or f bands and compounds of Pb, Bi or Po weren't tested."}, "notes": ["Spin–orbit coupling is left out. Where an edge is made of the levels of In or Hf, other than s levels, it can change that carrier's mass severalfold, and the other values change with the mass.", "Masses are in electron masses, at the polar phonons' energy from each band edge, and α is the Fröhlich coupling. The model leaves out short-range forces, which can trap a carrier whatever its α."], "caution": "Some of these results are doubtful; see the notes after them.", "structure": {"cell": {"a": 5.722, "c": 6.369}, "sites": [["In", "2d", "1/3", "2/3", 0.4284], ["Hf", "1a", 0, 0, 0], ["F", "6i", 0.1637, 0.8363, 0.1833]], "relaxed_in": "r²SCAN+rVV10", "starting_structure": "a calculated one, made by putting other elements into a structure from the Materials Project or the Crystallography Open Database and relaxing it with the learned potential PET-OMat"}, "values": {"electron_frohlich_coupling": null, "electron_polaron_binding_meV": null, "electron_polaron_mass_m_e": null, "hole_frohlich_coupling": null, "hole_polaron_binding_meV": null, "hole_polaron_mass_m_e": null, "mean_longitudinal_polar_phonon_meV": null}, "ground_state": {"method": "r²SCAN+rVV10", "program": "dft", "energy_above_hull_meV_per_atom": 66, "magnetic_order": "none"}, "notes_on_the_results": {"notes": ["A vibration at Γ is too near zero to tell whether the crystal would distort. It lies at 23i cm⁻¹, and its kinetic energy is 92% F.", "ε∞ is 3.84. What follows is for the undistorted crystal, and leaves out any vibration that stays imaginary with the long wave's own field. By the others, 1/ε∞ − 1/ε₀, as a mean over directions, is 0.166. The longitudinal polar modes that screen most lie between 17 and 72 meV. One mean stands for them only roughly. Of all this, only ε∞ counts as a value.", "Electrons, at K: the conductivity mass is 0.60, and α uses ⟨√m⟩² = 0.64. Summed over the polar modes, α is 2.67, and with a mean phonon of 39 meV the length √(ħ/2mω) is 12.4 Å. The polaron is bound by 109 meV, and its mass is 1.1. None of these numbers for the electrons counts as a value, since the crystal may distort.", "Holes, at Γ: the conductivity mass is 0.31, and α uses ⟨√m⟩² = 0.39. Summed over the polar modes, α is 2.14, and with a mean phonon of 40 meV the length √(ħ/2mω) is 15.6 Å. The polaron is bound by 88.8 meV, and its mass is 0.53. With the band's anisotropy, the coupling is taken to add to the polaron's mass as α = 2.73 would in a round band. By direction and band, the masses run from about 0.20 to 3.0 or more, so one mass stands for them only roughly. None of these numbers for the holes counts as a value, since the crystal may distort.", "With so narrow a calculated gap, ε∞ and a light band's mass can be far off, and the polarons' values with them.", "The remaining notes are on the crystal's structure and ground state.", "At its size, the gap in r²SCAN+rVV10 is typically 20 to 40% too narrow, by our tests, and can be under half the real one."]}, "run_times": {"this_property": ["r²SCAN+rVV10 finite-difference Γ-point phonons with their ground state (9 atoms, 5×5×5 k-mesh): 34 s on 16 vCPUs (AMD EPYC).", "r²SCAN DFPT permittivity and Born charges with their ground state (9 atoms, 5×5×5 k-mesh, further k-points of its own for the field's response): 26 s on 16 vCPUs (AMD EPYC).", "r²SCAN+rVV10 single point with band energies, 2 runs (9 atoms, 4×4×4 k-mesh): 11 s (bands at 56 k-points) and 13 s (bands at 70 k-points) on 4 vCPUs (AMD EPYC).", "Together these used 18 vCPU-minutes."]}}